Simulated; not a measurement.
{"formula": "Cr2PaSbO8", "space_group": "I-4m2", "property": "Bader charges", "method": {"name": "r²SCAN+U (U = 1 eV on Cr), with Bader's analysis of the density", "program": "our DFT code", "known_error": "In our tests on over 100 crystals, our DFT code's and VASP's mean charges of an element differed by 0.01 e in the median, and by about 0.3 e at most, in perchlorates, where our DFT code's match a calculation with all the electrons."}, "notes": ["A Bader charge is not an oxidation state: in a salt it's usually smaller, and in an alloy it also counts how the atoms share the space.", "Our own script averages the atoms' charges, and gives any maximum of the density on a bond between two like atoms of a non-metal or metalloid to those atoms.", "The values leave out spin–orbit coupling.", "The remaining notes are on the crystal's structure and ground state.", "Few compounds of Pa have been made, so a missing competing phase is likelier than usual.", "r²SCAN+U can choose the wrong magnetic order, or give one to a crystal that really has none."], "caution": "The crystal's structure or ground state is in some doubt; see the notes after the results.", "values": {"mean_charges_e": {"Cr": 1.99, "Pa": 3.04, "Sb": 2.18, "O": -1.15}, "mean_basin_volumes_Å3": {"Cr": 8.7, "Pa": 14.9, "Sb": 13.8, "O": 14.3}}, "structure": {"cell": {"a": 7.04, "c": 6.468}, "sites": [["Cr", "2a", 0, 0, 0], ["Cr", "2c", 0, 0.5, 0.25], ["Pa", "2b", 0, 0, 0.5], ["Sb", "2d", 0, 0.5, 0.75], ["O", "8i", 0.18, 0, 0.1907], ["O", "8i", 0.3126, 0, 0.5692]], "relaxed_in": "r²SCAN+U (U = 1 eV on Cr)", "starting_structure": "a calculated one from the Alexandria database"}, "ground_state": {"method": "r²SCAN+U", "program": "our DFT code", "energy_above_hull_meV_per_atom": 324, "magnetic_order": "ferromagnetic", "kind_of_order_is_decided_in_this_method": false}, "notes_on_the_results": {"notes": ["The remaining notes are on the crystal's structure and ground state.", "The magnetic order is undecided, since the lowest states are too close to rank with confidence.", "The gap depends on the order: in r²SCAN+U and on the same k-points, another state, with opposed spins and no net moment, has a gap that is 0.20 eV wider.", "In our tests on oxides of tetravalent or pentavalent Cr, so narrow a gap in r²SCAN with a U was typically a quarter of HSE06's. So it may be several times too narrow, though the only one that we could set against measurement was too wide."]}, "run_times": {"this_property": ["Our DFT code, r²SCAN+U single point with Bader charges (12 atoms, 256 k-points, spin-polarised): 69 s on 4 vCPUs (Intel Xeon)."]}}